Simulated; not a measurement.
{"formula": "Ca2Ni3ZnSi4", "space_group": "P-4m2", "property": "relaxed structure and formation energy", "method": {"name": "r²SCAN", "program": "dft", "known_error": "On alloys and other crystals with few anions or none in our tests, it missed measured formation enthalpies by 0.05 eV per atom and volumes by 1.5% on average. Its competing phases and elements may have used any of our builds. Put on one zero, their energies agreed within 0.13 meV per atom in nine of ten, but about one magnetic run in fifty ended in another state."}, "notes": ["A learned potential took the relaxation's first steps, and DFT finished it. No distortion of lower symmetry was looked for, except any that an order of spins or orbitals brings, so the crystal may be unstable against one.", "The hull is built from a list of measured and predicted phases of these elements, in the same method. Most of those were relaxed by a learned potential and then loosely by DFT, which in a few left the potential's cell as it was.", "In our tests the cohesive energies of 22 transition metals missed by 0.4 eV per atom on average, and a compound carries its elements' errors in proportion.", "The states at the Fermi level are averaged over about 0.1 eV.", "A label such as Ni1 counts that element's sites, in the structure's order.", "The formation energy is relative to fcc Ca, ferromagnetic fcc Ni, hcp Zn and diamond Si.", "Our list of phases has no other structure of this formula, so none was compared."], "structure": {"cell": {"a": 3.981, "c": 9.739}, "sites": [["Ca", "2g", 0, 0.5, 0.254], ["Ni", "1a", 0, 0, 0], ["Ni", "2g", 0, 0.5, 0.6208], ["Zn", "1b", 0.5, 0.5, 0], ["Si", "1c", 0.5, 0.5, 0.5], ["Si", "1d", 0, 0, 0.5], ["Si", "2g", 0, 0.5, 0.8586]], "relaxed_in": "r²SCAN", "before_relaxation": {"source": "a calculated one from the Alexandria database", "space_group": "P-4m2", "cell": {"a": 4, "c": 9.854}, "sites": [["Ca", "2g", 0, 0.5, 0.2544], ["Ni", "1a", 0, 0, 0], ["Ni", "2g", 0, 0.5, 0.6217], ["Zn", "1b", 0.5, 0.5, 0], ["Si", "1c", 0.5, 0.5, 0.5], ["Si", "1d", 0, 0, 0.5], ["Si", "2g", 0, 0.5, 0.8575]]}}, "values": {"formation_energy_eV_per_atom": -0.561, "energy_above_hull_meV_per_atom": 26, "cohesive_energy_eV_per_atom": 4.39, "band_gap_eV": 0.0, "states_at_fermi_level_per_eV_per_atom": 0.43, "unenhanced_sommerfeld_coefficient_mJ_per_K2_per_mol_of_atoms": 1.01, "density_g_per_cm3": 4.67, "volume_Å3_per_atom": 15.44, "magnetic_order": "none", "dimensions_of_bonding": 3, "is_polar": false, "nearest_neighbours_Å": {"Ni–Si": 2.31, "Zn–Si": 2.42, "Ca–Si": 3.02}, "neighbours": {"Ca": "8 Si (4 at 3.02 and 4 at 3.12 Å), 6 Ni (4 at 3.07 and 2 at 3.18 Å) and 2 Zn at 3.18 Å", "Ni1": "4 Si at 2.42 Å, 4 Zn at 2.82 Å and 4 Ca at 3.18 Å", "Ni2": "5 Si (4 at 2.31 and 1 at 2.32 Å) and 4 Ca at 3.07 Å", "Zn": "4 Si at 2.42 Å, 4 Ni at 2.82 Å and 4 Ca at 3.18 Å", "Si1 and Si2": "4 Ni at 2.31 Å, 4 Si at 2.82 Å and 4 Ca at 3.12 Å", "Si3": "3 Ni (1 at 2.32 and 2 at 2.42 Å), 2 Zn at 2.42 Å and 4 Ca at 3.02 Å"}, "shortest_distances_of_other_pairs_Å": {"Ni–Ni": 3.67, "Ca–Ca": 3.98, "Zn–Zn": 3.98}, "lowest_mixture_of_other_formulas": [{"formula": "CaNi2Si2", "space_group": "I4/mmm", "share_of_atoms": 0.584, "formation_energy_eV_per_atom": -0.653, "structure_is_from": "the Materials Project"}, {"formula": "Ca2Ni3Si6", "space_group": "Cmmm", "share_of_atoms": 0.243, "formation_energy_eV_per_atom": -0.566, "structure_is_from": "our own calculations"}, {"formula": "CaZnSi", "space_group": "P6_3/mmc", "share_of_atoms": 0.101, "formation_energy_eV_per_atom": -0.53, "structure_is_from": "the Materials Project"}, {"formula": "Ca4Zn51", "space_group": "R-3", "share_of_atoms": 0.071, "formation_energy_eV_per_atom": -0.196, "structure_is_from": "the Materials Project"}], "energy_above_that_mixture_meV_per_atom": 26}, "notes_on_the_results": {"notes": ["No lower state came from starting with parallel or opposed spins."]}, "run_times": {"relaxation_and_ground_state": ["The learned potential PET-OMat, first guess at the structure, which DFT may not use (10 atoms): 7 s on 4 vCPUs (Intel Xeon).", "r²SCAN single point, 9 runs: from 9 s (10 atoms, 200 k-points, light settings) to 36 s (20 atoms, 100 k-points, spin-polarised, light settings) on 4 vCPUs (AMD EPYC), summing to 2.9 min.", "r²SCAN single point (20 atoms, 128 k-points, spin-polarised, light settings): 21 s on 16 vCPUs (AMD EPYC).", "r²SCAN relaxation (10 atoms, 256 k-points, 5 steps): 22 s on 4 vCPUs (AMD EPYC).", "r²SCAN relaxation (10 atoms, 588 k-points, 5 steps): 12 s on 16 vCPUs (AMD EPYC).", "r²SCAN single point with band energies (10 atoms, 294 k-points, bands at 156 k-points): 13 s on 16 vCPUs (AMD EPYC).", "Together these used 26 vCPU-minutes."]}}